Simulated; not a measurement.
{"formula": "HgCl", "space_group": "I4/mmm", "property": "the electronic and static permittivities, Born charges and optical vibrations at Γ", "method": {"name": "the dielectric response, starting from the crystal as relaxed in PBE+D3", "program": "our DFT code", "run_in": "PBE+D3", "as_run": ["Our DFT code calculated the response to a field and the vibrations at Γ by perturbation theory in PBE+D3, for the relaxed crystal."], "by_quantity": ["birefringence: PBE+D3, of the electrons alone, at long wavelengths; in size", "refractive index: PBE+D3, of the electrons alone, at long wavelengths"], "in_general": "Perturbation theory gives the electronic permittivity and, except in most magnets, the Born charges. Where it can't take the ground state's functional, another stands in. Harmonic vibrations give the ions' part. Against measurements, r²SCAN's electronic permittivity was typically 5% off (HSE06's 2%), at worst 31% high or 66% low, and the top frequency 3%. Across 120 crystals, r²SCAN's static permittivity was typically 4% off below 20, and 21% above. Our DFT code gives the electrons' response and force constants. A repeat uses VASP. Our own scripts take slopes where runs give only forces or Berry phases, impose symmetry and sum rules, find the modes, and apply Gonze and Lee's formulas."}, "notes": ["Our DFT code calculated the response to a field and the vibrations at Γ by perturbation theory in PBE+D3, for the relaxed crystal."], "values": {"electronic_permittivity": 5.08, "static_permittivity": 13.5, "refractive_index": 2.254, "birefringence": 0.668, "lowest_optical_vibration_at_Γ_in_cm⁻¹": 39, "highest_vibration_at_Γ_without_the_longitudinal_shift_in_cm⁻¹": 262, "highest_vibration_at_Γ_with_the_longitudinal_shift_in_cm⁻¹": 271}, "structure": {"cell": {"a": 4.492, "c": 11.012}, "sites": [["Hg", "4e", 0, 0, 0.1171], ["Cl", "4e", 0, 0, 0.34]], "relaxed_in": "PBE+D3", "starting_structure": "a measured one from the Crystallography Open Database"}, "notes_on_the_results": {"notes": ["Electronic permittivity ε∞, with the ions held: 4.04 in the plane of a and b and 7.17 along c, with a mean of 5.08. Well below the gap and above the vibrations, the mean gives a refractive index of 2.254, and the birefringence is 0.668, with the higher index for a field along c.", "Born charges in e, as means over directions: Hg +1.68 (principal values +1.31, +1.31 and +2.43), Cl −1.68 (principal values −2.43, −1.31 and −1.31).", "Static permittivity, with the ions free and the cell held: 14.9 in the plane of a and b and 10.7 along c, with a mean of 13.5. Of the 8.44 that the ions add to the mean, 7.27 comes from the vibration at 68 cm⁻¹ (kinetic energy 85% Cl and 15% Hg) and 1.17 from that at 222 cm⁻¹ (85% Cl and 15% Hg). The polar vibrations' mean frequency, weighted by what each adds and taken over inverse squares, is 73 cm⁻¹.", "Optical vibrations at Γ, without the longitudinal shift, in cm⁻¹: 39 (×2), 68* (×2), 130 (×2), 153, 222*, 262. Those marked * are infrared-active. The lowest one's kinetic energy is 99% Hg, and the highest one's 70% Cl and 30% Hg. With the field that a long polar wave brings, the highest frequency in any direction is 271 cm⁻¹, and that vibration's kinetic energy is 85% Cl and 15% Hg."]}, "run_times": {"this_calculation": ["Our DFT code, PBE+D3 DFPT Γ-point phonons, permittivity and Born charges with their ground state (4 atoms, 75 k-points, 144-point k-mesh for the field's response in a reduced basis): 90 s on 4 vCPUs (AMD EPYC).", "Our DFT code, PBE+D3 DFPT Γ-point phonons with their ground state (4 atoms, 400 k-points): 29 s on 4 vCPUs (AMD EPYC).", "Together these used 7.9 vCPU-minutes."]}}